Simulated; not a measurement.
{"formula": "MgNiGe2", "space_group": "P4/nmm", "property": "electric field gradients and quadrupole couplings", "method": {"name": "r²SCAN", "program": "our DFT code", "known_error": "In our tests on 74 crystals, 83 quadrupole couplings of various elements lay typically 10% from the measured ones, and within 25% four times in five, though small ones can be far off."}, "notes": ["The gradients are for atoms at rest. Vzz is the tensor's principal value of largest size. A coupling is the size of eQVzz/h, for the isotope's tabulated quadrupole moment Q (Stone, IAEA, INDC(NDS)-0833, 2021). A site's number counts its element's sites in the structure's order.", "The gradient at Ni is less sure than the known error says. In our repeats of gradients over 0.3 × 10²¹ V/m² that passed our other checks, our DFT code's and VASP's sizes differed by over a quarter at 17 of 48 sites of Ni and 12 of 44 of Ir, against 4% of all others."], "caution": "Some of these results are doubtful; see the notes after them.", "structure": {"origin_choice": 2, "cell": {"a": 3.743, "c": 9.003}, "sites": [["Mg", "2c", 0.25, 0.25, 0.2673], ["Ni", "2c", 0.25, 0.25, 0.8273], ["Ge", "2a", 0.75, 0.25, 0], ["Ge", "2c", 0.25, 0.25, 0.5657]], "relaxed_in": "r²SCAN", "starting_structure": "a calculated one from the Alexandria database"}, "values": {"sites": {"Mg": {"Vzz_1e21_V_per_m2": 0.16, "asymmetry": 0.0, "Vzz_axis": "along c (towards a neighbouring Ge)", "isotope": "25Mg", "quadrupole_coupling_size_MHz": 0.754, "highest_NQR_line_MHz": 0.226}, "Ni": {"Vzz_1e21_V_per_m2": -3.85, "asymmetry": 0.0, "isotope": "61Ni", "quadrupole_coupling_size_MHz": 15.1, "highest_NQR_line_MHz": 7.54}, "Ge1": {"Vzz_1e21_V_per_m2": -8.85, "asymmetry": 0.0, "isotope": "73Ge", "quadrupole_coupling_size_MHz": 41.9, "highest_NQR_line_MHz": 6.99}, "Ge2": {"Vzz_1e21_V_per_m2": -19.1, "asymmetry": 0.0, "isotope": "73Ge", "quadrupole_coupling_size_MHz": 90.5, "highest_NQR_line_MHz": 15.1}}}, "ground_state": {"method": "r²SCAN", "program": "our DFT code", "energy_above_hull_meV_per_atom": 104, "magnetic_order": "none"}, "notes_on_the_results": {"notes": ["At Ni, Ge1 and Ge2, a coarser mesh of k-points may change the gradient by up to a quarter, or by 0.04 × 10²¹ V/m² where it is small.", "The remaining notes are on the crystal's structure and ground state.", "Another structure of this formula, one from Alexandria in space group Cmcm, lies 18 meV per atom below the crystal."]}, "run_times": {"this_property": ["Our DFT code, r²SCAN single point with electric field gradients (8 atoms, 3,072 k-points): 15 s on 16 vCPUs (Intel Xeon).", "Our DFT code, r²SCAN single point with electric field gradients (8 atoms, 1,440 k-points): 31 s on 4 vCPUs (Intel Xeon).", "Together these used 6.1 vCPU-minutes."]}}